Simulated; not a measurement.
{"material": "amorphous SiO₂/largely crystalline HfO₂ with an oxide layer of 50% Ba and 50% Sc", "family": "dipole layers between amorphous silica and largely crystalline hafnia", "design": {"dopant": "Sc", "codopant": "Ba", "share": 50}, "added_cations_1e14_per_cm2": {"Ba": 3.63, "Sc": 3.63}, "method": "Learned potentials made this structure. NEP89 quenched the two films, and PET-MAD relaxed them, and then, with every mass set to 25 u, melted the middle of the stack at 5000 K, held it at 3200 K for 4.5 ps, cooled it to 1400 K in 9 ps and then to 100 K, and relaxed it. r²SCAN at 500 eV (PAW, Γ point, dipole correction) then relaxed it for up to 12 steps, towards 0.12 eV/Å. Atoms tagged 0 stayed where the potentials put them, and those tagged 2 moved as one body. The undoped stacks' and crystalline oxides' values were calculated beforehand in the DFT code, with the same PAW files. A threshold shift is the vacuum step of a blank, which is the same stack with a layer of HfO₂, less this stack's.", "check_against_measurements": "This method missed its check: for six elements, differences between mean shifts were 0.32 V off, where 0.25 was allowed and predicting no change gives 0.44. That supports a large change's direction, and not its size. The other quantities are unchecked. No measured shift was compared for Ba. Measured with Sc alone, in other stacks: −0.05 V for a whole film of its oxide, with fixed charge taken out (Adachi et al., ECS Transactions 11(4), 157, 2007).", "limits": "There is no silicon channel, gate metal or fixed charge, and the layer was put at the interface by hand. The potentials have no explicit long-range electrostatics. PET-MAD's energies favour large dipoles more than r²SCAN's do, so it probably exaggerates differences between layers. The slab's free faces can set its gap. The melt's height is fixed by an assumed volume for each oxide, which the added thickness mostly repeats.", "note": "This is one small glass. Its step scatters from glass to glass by 0.6 to 1.2 V, depending on the layer, so only the mean of many is a prediction. A state's shares are as the DFT code divides it among the atoms, and another division would give other shares.", "zero_of_the_shifts": "The blank only adds HfO₂ to HfO₂, which should shift nothing, yet its vacuum step lies 0.26 ± 0.05 V from that of the stack with no layer, for an unknown cause. So the zero of these shifts is unsure by about that much, and those from the blank were mostly more negative than the measured ones.", "threshold_shift_of_all_cells_V": {"mean": -0.88, "standard_error": 0.081, "cells": 128, "mean_from_the_stack_with_no_layer": -0.615}, "r2SCAN": {"vacuum_step_hafnia_less_silica_eV": -1.415, "slab_gap_eV": 4.138, "highest_filled_state_shares": {"Si": 0.0, "O": 0.95, "Hf": 0.04, "Ba": 0.0, "Sc": 0.0}, "lowest_empty_state_shares": {"Si": 0.0, "O": 0.44, "Hf": 0.54, "Ba": 0.01, "Sc": 0.01}, "threshold_shift_V": -0.498, "largest_force_left_eV_per_angstrom": 0.06, "dopants": {"Ba": {"effective_coordination_number": 5.95, "oxygen_bond_angstrom": 2.776, "share_of_its_oxygens_on_Si": 0.48, "share_of_its_oxygens_on_Hf": 0.65}, "Sc": {"effective_coordination_number": 4.14, "oxygen_bond_angstrom": 2.023, "share_of_its_oxygens_on_Si": 0.67, "share_of_its_oxygens_on_Hf": 0.39}}, "Si_O_Si_bridges": 40, "oxygens_on_one_Si": 16, "O_O_bonds": 0}, "structure_from_the_learned_potentials": {"cell_angstrom": [10.5, 10.5, 29.0], "elements": "Si Si O O O O Si Si O Si Si Si O O Si O O O O O Si Si Si O Si Si O O Si Si O Si O O O O O Si Si O O O O O O O O O O O Si O Si O O O Si O O O Si O O O O O O O O Si Si O O O O O O O O Hf Hf O Hf Hf O O Hf O O Hf Hf O O O Hf O O O O O O O Hf O O Hf Hf Hf Hf O O Hf Hf O O O Hf Hf O O O O O O Hf O O Hf Hf O O O O Hf O O Hf O O O Hf O Hf O O O O O O Ba O Ba Sc Ba Sc Sc O O Ba O Sc O", "tags": "010100010111011111010101011000001110111100011011101101011010000110011010122222112222222112211212121211111112222112212221112122121212211111221111111111111111111111", "positions_angstrom": [[0.085, 1.847, 6.177], [1.028, 8.148, 9.218], [5.733, 1.923, 8.84], [3.349, 3.395, 12.388], [9.48, 2.924, 5.546], [9.494, 8.159, 6.117], [8.336, 3.964, 6.173], [0.056, 10.129, 14.88], [6.788, 7.422, 5.887], [3.075, 4.204, 11.0], [6.939, 1.248, 9.673], [2.737, 3.985, 13.765], [6.843, 3.628, 5.598], [4.153, 10.031, 11.006], [3.568, 6.558, 12.642], [1.456, 4.232, 10.913], [4.751, 6.471, 13.726], [10.117, 9.403, 13.472], [8.656, 5.58, 6.068], [5.819, 5.492, 19.696], [0.212, 9.227, 6.468], [0.061, 3.512, 11.265], [4.4, 2.756, 8.445], [0.03, 2.075, 11.994], [8.275, 7.118, 6.549], [8.802, 7.267, 9.689], [1.16, 9.057, 10.531], [4.267, 8.167, 5.106], [3.259, 9.254, 5.856], [3.869, 7.798, 8.224], [1.657, 8.867, 5.745], [5.261, 3.991, 5.859], [7.185, 0.02, 13.373], [8.247, 5.924, 10.48], [2.072, 0.094, 12.582], [4.216, 2.88, 5.234], [2.406, 5.598, 13.471], [5.724, 0.655, 13.732], [8.244, 5.423, 12.009], [3.698, 3.416, 9.748], [1.594, 2.156, 5.628], [10.28, 0.24, 5.981], [2.362, 7.375, 8.652], [4.905, 8.066, 9.426], [3.804, 3.969, 14.994], [8.092, 7.309, 8.169], [8.404, 1.407, 8.999], [1.415, 3.232, 14.271], [7.212, 2.044, 11.062], [3.715, 9.208, 7.426], [6.926, 2.791, 12.435], [8.654, 8.482, 10.772], [5.203, 6.975, 5.785], [6.963, 4.409, 12.212], [8.313, 3.641, 7.753], [6.034, 8.374, 11.756], [5.436, 9.155, 10.49], [0.012, 2.103, 7.779], [10.392, 6.999, 9.406], [4.516, 6.73, 7.225], [3.172, 1.799, 5.905], [5.078, 5.465, 5.159], [3.427, 1.845, 7.516], [9.657, 4.462, 12.342], [9.745, 3.581, 9.905], [3.462, 0.288, 5.349], [4.916, 3.97, 7.471], [4.401, 10.24, 13.599], [6.52, 10.206, 9.875], [9.313, 2.744, 8.647], [3.386, 9.705, 12.4], [0.502, 9.185, 8.087], [7.392, 9.986, 17.42], [4.309, 4.16, 22.082], [1.832, 2.405, 23.839], [4.641, 5.91, 23.893], [9.891, 2.402, 23.894], [1.832, 5.907, 23.84], [3.816, 2.843, 20.181], [6.258, 8.299, 16.766], [3.198, 9.407, 22.366], [7.081, 9.408, 23.838], [5.786, 7.656, 23.468], [0.535, 4.152, 23.469], [4.309, 0.658, 22.082], [1.781, 7.657, 21.881], [0.534, 7.653, 23.468], [2.22, 7.122, 15.68], [1.566, 10.082, 15.379], [0.537, 0.653, 23.469], [8.449, 9.406, 22.366], [2.365, 0.182, 18.156], [0.287, 9.152, 19.934], [9.561, 0.654, 22.081], [4.308, 6.23, 18.594], [7.031, 7.653, 21.881], [7.913, 7.473, 17.841], [1.832, 9.405, 23.839], [0.773, 5.594, 19.385], [7.083, 5.908, 23.841], [3.256, 4.657, 17.98], [2.899, 9.519, 20.335], [5.831, 3.522, 20.125], [8.177, 9.072, 20.039], [8.452, 5.919, 20.283], [1.428, 7.458, 19.715], [2.221, 4.104, 19.658], [3.198, 5.909, 22.366], [5.784, 0.656, 23.469], [4.64, 9.406, 23.893], [7.079, 2.405, 23.838], [4.214, 9.776, 18.853], [9.344, 9.144, 18.315], [9.892, 5.904, 23.891], [1.781, 4.156, 21.883], [9.861, 1.119, 14.826], [8.448, 2.403, 22.367], [8.448, 5.904, 22.366], [4.638, 2.409, 23.894], [8.017, 1.877, 16.741], [6.31, 3.135, 18.261], [5.469, 8.099, 18.956], [9.559, 4.152, 22.082], [7.8, 2.493, 20.194], [3.198, 2.408, 22.366], [7.031, 0.655, 21.882], [9.372, 4.325, 15.468], [5.783, 4.157, 23.47], [9.891, 3.03, 14.134], [7.029, 4.158, 21.883], [7.958, 2.608, 13.673], [1.781, 0.658, 21.881], [9.56, 7.655, 22.079], [7.869, 0.269, 15.516], [2.961, 7.763, 18.431], [3.118, 5.976, 20.291], [7.399, 1.295, 18.572], [0.992, 2.549, 19.472], [4.31, 7.658, 22.08], [9.891, 9.404, 23.893], [1.111, 0.505, 19.72], [5.258, 6.441, 16.721], [7.208, 7.337, 19.811], [9.571, 9.503, 16.05], [5.55, 2.118, 13.0], [3.653, 5.727, 11.221], [5.55, 0.672, 19.066], [7.158, 8.694, 15.111], [5.888, 1.026, 15.318], [9.343, 4.148, 18.691], [4.402, 9.345, 16.832], [10.102, 6.789, 15.172], [3.768, 6.013, 15.374], [3.263, 1.459, 16.011], [0.383, 10.33, 11.752], [2.173, 8.689, 16.768], [0.456, 7.986, 17.766], [8.306, 6.61, 13.088], [6.608, 3.842, 15.732], [9.663, 0.602, 18.714], [7.728, 8.552, 12.623], [3.082, 8.092, 12.497]]}, "structure_after_r2SCAN": {"cell_angstrom": [10.5, 10.5, 29.0], "elements": "Si Si O O O O Si Si O Si Si Si O O Si O O O O O Si Si Si O Si Si O O Si Si O Si O O O O O Si Si O O O O O O O O O O O Si O Si O O O Si O O O Si O O O O O O O O Si Si O O O O O O O O Hf Hf O Hf Hf O O Hf O O Hf Hf O O O Hf O O O O O O O Hf O O Hf Hf Hf Hf O O Hf Hf O O O Hf Hf O O O O O O Hf O O Hf Hf O O O O Hf O O Hf O O O Hf O Hf O O O O O O Ba O Ba Sc Ba Sc Sc O O Ba O Sc O", "tags": "010100010111011111010101011000001110111100011011101101011010000110011010122222112222222112211212121211111112222112212221112122121212211111221111111111111111111111", "positions_angstrom": [[0.085, 1.847, 6.177], [1.023, 8.127, 9.2], [5.733, 1.923, 8.84], [3.444, 3.269, 12.342], [9.48, 2.924, 5.546], [9.494, 8.159, 6.117], [8.336, 3.964, 6.173], [0.18, 9.869, 14.864], [6.788, 7.422, 5.887], [3.102, 4.138, 11.009], [6.933, 1.201, 9.641], [2.832, 3.806, 13.738], [6.843, 3.628, 5.598], [4.188, 9.962, 11.057], [3.64, 6.444, 12.657], [1.482, 4.152, 10.974], [4.853, 6.331, 13.699], [10.198, 9.197, 13.447], [8.656, 5.58, 6.068], [5.999, 5.137, 19.681], [0.212, 9.227, 6.468], [0.095, 3.412, 11.282], [4.4, 2.756, 8.445], [0.075, 1.956, 11.976], [8.275, 7.118, 6.549], [8.815, 7.197, 9.682], [1.193, 9.004, 10.53], [4.267, 8.167, 5.106], [3.259, 9.254, 5.856], [3.869, 7.798, 8.224], [1.657, 8.867, 5.745], [5.261, 3.991, 5.859], [7.278, -0.157, 13.409], [8.299, 5.83, 10.479], [2.124, -0.03, 12.667], [4.216, 2.88, 5.234], [2.511, 5.431, 13.482], [5.829, 0.489, 13.783], [8.296, 5.291, 12.002], [3.676, 3.392, 9.724], [1.594, 2.156, 5.628], [10.28, 0.24, 5.981], [2.362, 7.375, 8.652], [4.9, 8.03, 9.432], [3.899, 3.739, 14.962], [8.092, 7.309, 8.169], [8.391, 1.405, 8.971], [1.494, 3.068, 14.22], [7.207, 1.902, 11.077], [3.715, 9.208, 7.426], [6.984, 2.65, 12.454], [8.677, 8.389, 10.783], [5.203, 6.975, 5.785], [7.027, 4.265, 12.211], [8.313, 3.641, 7.753], [6.082, 8.314, 11.739], [5.464, 9.104, 10.49], [0.012, 2.103, 7.779], [10.403, 6.962, 9.372], [4.516, 6.73, 7.225], [3.172, 1.799, 5.905], [5.078, 5.465, 5.159], [3.427, 1.845, 7.516], [9.702, 4.339, 12.368], [9.771, 3.522, 9.93], [3.462, 0.288, 5.349], [4.916, 3.97, 7.471], [4.479, 10.105, 13.648], [6.514, 10.154, 9.817], [9.313, 2.744, 8.647], [3.444, 9.593, 12.45], [0.502, 9.185, 8.087], [7.547, 9.65, 17.42], [4.507, 3.784, 22.068], [2.03, 2.028, 23.826], [4.839, 5.533, 23.88], [10.089, 2.026, 23.881], [2.03, 5.531, 23.827], [4.004, 2.484, 20.178], [6.422, 7.975, 16.754], [3.396, 9.03, 22.353], [7.279, 9.032, 23.825], [5.984, 7.279, 23.455], [0.733, 3.776, 23.456], [4.507, 0.281, 22.069], [1.979, 7.281, 21.868], [0.732, 7.277, 23.454], [2.368, 6.825, 15.701], [1.685, 9.771, 15.369], [0.735, 0.276, 23.456], [8.647, 9.029, 22.353], [2.532, -0.192, 18.14], [0.473, 8.788, 19.927], [9.759, 0.278, 22.068], [4.483, 5.884, 18.583], [7.229, 7.277, 21.868], [8.081, 7.132, 17.821], [2.03, 9.028, 23.826], [0.974, 5.23, 19.383], [7.281, 5.532, 23.828], [3.454, 4.293, 17.971], [3.088, 9.144, 20.32], [6.025, 3.172, 20.134], [8.367, 8.696, 20.036], [8.627, 5.546, 20.264], [1.617, 7.098, 19.71], [2.417, 3.737, 19.641], [3.396, 5.533, 22.353], [5.982, 0.279, 23.456], [4.838, 9.029, 23.88], [7.277, 2.029, 23.825], [4.393, 9.421, 18.837], [9.516, 8.79, 18.312], [10.09, 5.527, 23.878], [1.979, 3.78, 21.87], [10.0, 0.872, 14.821], [8.646, 2.026, 22.354], [8.646, 5.528, 22.353], [4.836, 2.033, 23.881], [8.2, 1.548, 16.763], [6.48, 2.777, 18.279], [5.64, 7.745, 18.948], [9.757, 3.775, 22.069], [8.003, 2.144, 20.185], [3.396, 2.032, 22.353], [7.229, 0.279, 21.869], [9.48, 4.052, 15.512], [5.981, 3.781, 23.457], [9.98, 2.79, 14.142], [7.226, 3.781, 21.87], [8.063, 2.433, 13.645], [1.979, 0.282, 21.868], [9.757, 7.278, 22.066], [7.998, -0.03, 15.535], [3.13, 7.405, 18.411], [3.316, 5.616, 20.28], [7.571, 0.941, 18.59], [1.193, 2.182, 19.434], [4.508, 7.281, 22.066], [10.089, 9.027, 23.88], [1.293, 0.135, 19.718], [5.438, 6.105, 16.705], [7.385, 6.965, 19.793], [9.71, 9.215, 16.028], [5.639, 1.97, 13.094], [3.69, 5.65, 11.22], [5.728, 0.307, 19.082], [7.27, 8.426, 15.081], [6.015, 0.8, 15.376], [9.534, 3.809, 18.609], [4.575, 9.0, 16.821], [10.272, 6.512, 15.095], [3.929, 5.774, 15.353], [3.356, 1.194, 15.997], [0.447, 10.236, 11.784], [2.321, 8.393, 16.78], [0.618, 7.643, 17.751], [8.358, 6.459, 13.094], [6.721, 3.525, 15.799], [9.843, 0.241, 18.714], [7.776, 8.391, 12.64], [3.139, 7.978, 12.544]]}, "run_times": ["melt and quench of 2 cells with the learned potential PET-MAD, 64 runs (162 atoms): 1,989 to 7,762 s each on 4 vCPUs (AMD EPYC, Intel Xeon).", "r²SCAN relaxation, 128 runs (162 atoms): 109 to 644 s each on 16 vCPUs (AMD EPYC, Intel Xeon).", "HSE06 single point, 4 runs (162 atoms): 524 to 730 s each on 16 vCPUs (AMD EPYC)."]}